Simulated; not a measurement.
{"what": "Modifying a surface, as before an etch: O replaced by 2 Cl, on bare amorphous HfO₂", "coverage": "3 exchanges in the cell, which is 2.5 per nm²", "series": "The coverage changes, through 1, 3, 6 and 9 in the cell.", "method": "Plane-wave PAW DFT in our DFT code, with a smooth cutoff centred on 570 eV, a Γ-centred 2×2 mesh, a dipole correction, and Gaussian smearing of 0.02 eV, extrapolated to zero. Slabs and gases were relaxed in r²SCAN+rVV10. RPBE, rev-vdW-DF2 and HSE06 are single points on the r²SCAN+rVV10 structures and lattice, and of those only rev-vdW-DF2 has dispersion. The cell keeps the untreated lattice, so a modified layer can be strained. Energies have no zero-point, thermal or spin–orbit terms, and none is a barrier. Each slab's energy had a search for lower electronic states, spin-polarised ones included (a lighter one in HSE06). Each gas is the lowest of a few shapes, in each functional's own lowest spin, which needn't be the measured ground state.", "starting_surface": "Hf₂₈H₆O₅₉, over 119.5 Å². The slab was cut from a glass that the learned potential PET-MAD-S 1.6 quenched from the melt, and that r²SCAN+rVV10 relaxed to zero stress. Its lower part is held, and carries three split water molecules. That potential placed the water, and annealed the slab, and r²SCAN+rVV10 then chose among several forms. This is one patch of 1.2 nm² of one glass, whose sites differ from each other and from other patches'.", "search": "Basin hopping with short anneals, on the learned potentials PET-MAD-XS and PET-MAD-S (1.6), which have no spin, tried 6,334 structures, with the added atoms on the surface, in its bonds and beneath it. From the lowest, 200 more were tried on another learned potential. The lowest structures with other added elements were also tried here, first on a learned potential. The surface's own atoms could move, but none was added or lost beyond the exchange, which fixes only the net composition. A structure didn't count if a molecule had come off, if two like added atoms had bonded, if one lay among the held atoms, or if it stood over 6 Å above the starting top. DFT calculated 19 of them and relaxed 13, with PET-MAD-S choosing the optimiser's steps. The lowest in this cell needn't be the real surface's form, nor one that it can reach.", "known_errors": "This surface's values haven't been checked against measurements. On elemental metals, r²SCAN+rVV10 overbound 14 measured adatoms by a mean 12% of their bonds (0.41 eV), and RPBE erred by 5%. Against nine measured enthalpies of reactions among main-group gases, the bare electronic energies were off by a mean 2% (0.16 eV) in r²SCAN+rVV10, 8% in RPBE, 5% in rev-vdW-DF2 and 2% in HSE06. Against four of tungsten's fluorides, which also lack spin–orbit coupling, r²SCAN+rVV10 overbound by a mean 7% (0.9 eV). Removal energies haven't been checked against measurements, and aren't etch rates. They can jump by several eV between coverages, with how well the hole heals. Of about 1,600 whose remaining atoms another calculation also reached, a fifth were over 10% lower with the rest in its lowest known form. RPBE's removal energies can be far below the others'. In one test each on Si, TiN and HfO₂, relaxing the slabs in RPBE at its own volume raised them by 1, 5 and 19% (up to 0.65 eV), which closed under a fifth of that difference. A second search, twice as hard and from another seed, ended over 0.05 eV a cell above or below the first in 3 of 78 plain overlayers, and in 33 of 76 rebuilt layers. Those 33 differed by a median 3% of the mean reaction energy (0.04 eV), and four by over 10%. On the same structures and one k-point, VASP differed from our DFT code by a mean 0.7% in both 173 reaction energies (0.01 eV) and 100 removal energies (0.03 eV). Lower structures can still have been missed. A rebuilt layer's shift of levels depends on the structure that its search ended in, which all the methods share. In 76 such layers a second search moved it by a mean 22% (0.24 eV) in r²SCAN+rVV10, and by up to 2 eV, with a change of sign. It moved 78 plain overlayers' shifts by a mean 4%, and seven of those by 0.05 to 0.5 eV.", "lowest_structure_in_r²SCAN+rVV10": "Back bonds broken in the cell, besides those of the atoms that were exchanged: 3. Added atoms that lie beneath a neighbour: 0. Atoms other than H, N, O, S and halogens that lie over 1.2 Å from the starting places that they best match: 1 Hf (up to 1.9 Å). New bonds among the surface's own atoms: 2 Hf–O.", "reaction_energies_eV (negative is downhill)": [{"reaction": "O(surface) + 2 HCl(g) → 2 Cl(surface) + H₂O(g)", "mean_from_the_starting_surface": {"r²SCAN+rVV10": -2.06, "RPBE": -1.33, "rev-vdW-DF2": -1.81, "HSE06": -1.82}, "methods_on_its_sign": "they agree", "mean_from_1_to_3_in_the_cell": {"r²SCAN+rVV10": -1.66, "RPBE": -1.07, "rev-vdW-DF2": -1.47, "HSE06": -1.45}}, {"reaction": "O(surface) + Cl₂(g) → 2 Cl(surface) + 1/2 O₂(g)", "mean_from_the_starting_surface": {"r²SCAN+rVV10": -1.5, "RPBE": -0.78, "rev-vdW-DF2": -1.11, "HSE06": -1.16}, "methods_on_its_sign": "they agree"}], "taking_off_an_atom": {"about": "The energy to take one atom of the surface into the gas, alone or with ligands from within 5 Å. PET-MAD-S ranked up to 12 unlike atoms that have enough within that reach, mostly with only their own and the nearest others, and DFT relaxed what the easiest of those left behind. That had no further search, so each value is an upper bound on its reaction's energy in this cell. A lone atom was taken from a modified site. Bonds and moves are net changes, since a like atom can drop into the hole. Only these products were tried.", "from_this_surface": [{"leaves_as": "HfCl₄(g)", "its_unpaired_electrons_in_r²SCAN+rVV10": 0, "energy_eV": {"r²SCAN+rVV10": 5.76, "RPBE": 3.16, "rev-vdW-DF2": 5.06, "HSE06": 4.68}, "methods_on_the_sign": "they agree", "bonds_cut": {"Hf–O": 3, "Hf–Cl": 5}, "net_bonds_gained_by_the_rest": {"Hf–O": 2, "Hf–Cl": -1}, "its_ligands": "It had 4 of its 4 ligands, but by the net change it left 1 of those behind, and took 1 from other atoms.", "atoms_tried": 4, "largest_move_of_the_rest_Å": 1.89}]}, "the_modified_layer": {"about": "All in r²SCAN+rVV10, as means over each group. For the surface's own atoms, two numbers are the values before and after the modification. Bonds are judged by distance. A back bond joins two of the starting surface's atoms, other than H and terminal groups, and counts as broken once it's 25% longer or another atom has gone into it. ICOHP (more negative for a stronger covalent bond, and not a bond energy) and the bond order ICOBI come from our DFT code's own, still provisional projection, and compare only between bonds of the same elements. Bader's charges are left out where their basins are in doubt. Löwdin's depend on the projection, and show only trends.", "added_atoms": [{"atoms": "4 Cl, bonded to 2 Hf", "height_over_those_Å": 1.41, "Bader_charge_e": -0.68, "Löwdin_charge_e": -0.27, "Cl–Hf": {"length_Å": 2.586, "range_Å": [2.44, 2.85], "ICOHP_eV": -3.4, "ICOBI": 0.51}}, {"atoms": "1 Cl, bonded to 3 Hf", "height_over_those_Å": 1.43, "Bader_charge_e": -0.7, "Löwdin_charge_e": -0.28, "Cl–Hf": {"length_Å": 2.767, "range_Å": [2.58, 2.86], "ICOHP_eV": -2.33, "ICOBI": 0.34}}, {"atoms": "1 Cl, bonded to 1 Hf", "height_over_those_Å": 2.38, "Bader_charge_e": -0.66, "Löwdin_charge_e": -0.35, "Cl–Hf": {"length_Å": 2.383, "ICOHP_eV": -5.4, "ICOBI": 0.91}}], "lowest_and_highest_added_atom_over_the_starting_top_Å": [0.02, 2.4], "mean_distance_to_the_nearest_like_added_atom_Å": {"Cl": 3.26}, "the_surface's_atoms": [{"atoms": "4 Hf, bonded to 1 Cl of the added atoms", "rise_Å": -0.03, "Bader_charge_e": [2.67, 2.67], "change_of_Löwdin_charge_e": -0.09, "back_bonds_an_atom": {"before": 5.8, "kept": 5.2, "lost_in_the_exchange": 0.5, "new": {"O": 0.2}}, "kept_back_bonds": {"to": "O", "length_Å": [2.148, 2.137], "ICOHP_eV": [-4.6, -4.6], "ICOBI": [0.585, 0.575]}}, {"atoms": "2 Hf, bonded to 4 Cl of the added atoms", "rise_Å": 0.48, "Bader_charge_e": [2.66, 2.59], "change_of_Löwdin_charge_e": -0.19, "back_bonds_an_atom": {"before": 5.5, "kept": 2.0, "broken": 1.5, "lost_in_the_exchange": 2.0, "new": {"O": 0.5}}, "kept_back_bonds": {"to": "O", "length_Å": [2.091, 1.986], "ICOHP_eV": [-5.15, -6.33], "ICOBI": [0.635, 0.833]}}], "broken_back_bonds_in_the_cell": 3}, "levels_eV": {"about": "The edges are the highest filled and lowest empty levels on the mesh, from the vacuum over the top face. The whole slab's are often states of its untreated back, so the upper half's take only levels with a third or more of their weight above about the starting slab's middle, and can jump by 1 eV or more as a level crosses that share. They are a thin slab's, which may be surface states, and aren't the bulk's ionisation energy or electron affinity.", "edges": {"r²SCAN+rVV10": {"before": {"whole_slab": [-7.07, -2.8], "upper_half": [-7.07, -2.8]}, "after": {"whole_slab": [-7.75, -3.44], "upper_half": [-7.75, -3.44]}}, "HSE06": {"before": {"whole_slab": [-7.76, -2.43], "upper_half": [-7.76, -2.43]}, "after": {"whole_slab": [-8.36, -3.03], "upper_half": [-8.36, -3.03]}}}, "rise_of_the_vacuum_level_over_the_held_atoms'_potential": {"r²SCAN+rVV10": 0.79, "RPBE": 0.83, "rev-vdW-DF2": 0.73, "HSE06": 0.78}}, "other_structures": {"others_that_r²SCAN+rVV10_relaxed_to_within_0.01_to_0.2_eV_a_cell": 4}, "structure": {"about": "Relaxed in r²SCAN+rVV10, in Cartesian Å, and without its 58 deepest atoms.", "cell": [[11.045, 0.0, 0.0], [-0.301, 10.819, 0.0], [0.0, 0.0, 31.0]], "added": ["Cl 4.70 5.41 15.54", "Cl 2.82 7.24 13.70", "Cl 2.87 3.09 13.50", "Cl 6.36 10.80 13.25", "Cl 6.07 3.41 13.23", "Cl 3.00 10.64 13.16"], "others": ["Hf 4.52 5.41 13.16", "O 6.03 6.43 12.53", "Hf 4.73 1.60 11.93", "O 0.83 5.02 11.81", "O 0.91 8.64 11.81", "O 9.48 6.82 11.63", "O 3.37 5.38 11.51", "Hf 1.91 6.83 11.41", "O 9.58 10.51 11.34", "Hf 7.46 6.61 11.24", "Hf 7.88 0.16 11.14", "Hf 1.89 3.33 11.13", "O 1.56 1.24 11.06", "O 7.87 8.69 10.89", "O 6.41 1.76 10.88", "O 8.28 4.73 10.79", "Hf 10.14 8.59 10.76", "Hf 2.19 10.06 10.74", "O 3.83 2.84 10.69", "O 4.39 0.13 10.60", "Hf 10.27 5.15 10.59", "O 8.83 1.78 10.33", "O 2.98 8.11 10.25", "O -0.05 3.16 10.22", "Hf 10.76 1.08 10.00", "O 0.39 6.86 9.93", "O 0.42 9.92 9.71", "O 5.79 4.36 9.62", "Hf 7.40 3.16 9.60", "O 6.70 10.44 9.49", "O 6.75 6.87 9.41", "O 2.07 4.11 9.21"]}, "run_times": ["r²SCAN+rVV10 relaxation of the starting surface in our DFT code, with other functionals' single points (93 atoms): 1,091 s on 16 vCPUs (AMD EPYC).", "r²SCAN+rVV10 relaxations of a gas in our DFT code, with other functionals' single points, 5 runs (2 to 5 atoms): 93 to 800 s each on 8 vCPUs (AMD EPYC).", "relaxations with the treatment undone, on the learned potential PET-MAD-S (1.6): 170 s on 16 vCPUs (AMD EPYC).", "HSE06 single points in our DFT code, from r²SCAN+rVV10's states (93 atoms): 49 s on one H200.", "basin hopping on the learned potentials PET-MAD-XS and PET-MAD-S (1.6), 2 runs (96 atoms): 1,077 to 1,394 s each on 16 vCPUs (AMD EPYC, Intel Xeon).", "random changes to structures, with no calculation: 9 s on 4 vCPUs (Intel Xeon).", "relaxations with a learned potential, and not DFT, 2 runs (96 atoms): 2 to 10 s each on one shared H100.", "r²SCAN+rVV10 relaxations of a coverage's candidates in our DFT code, with other functionals' single points (96 atoms): 7,951 s on 16 vCPUs (Intel Xeon).", "r²SCAN+rVV10 relaxations of the surfaces that products leave behind, in our DFT code, with other functionals' single points (91 atoms): 644 s on 16 vCPUs (AMD EPYC).", "HSE06 single points in our DFT code, from r²SCAN+rVV10's states (96 atoms): 4,347 s on 32 vCPUs (AMD EPYC 9755)."]}